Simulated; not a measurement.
{"step": "SiHCl2* → SiHCl* + Cl*", "face": "CoSi₂(110)", "about": "Part of a network of reactions for the thermal atomic layer deposition of CoSi2 on itself. The slab was cut from the crystal at rev-vdW-DF2's lattice (a = 5.349 Å), and is 7.6 Å thick, with its lowest 60% of atoms held and Co and Si outermost. In rev-vdW-DF2 its surface energy is 16% above that of the lowest face that was tried, (111), at chemical potentials midway between those of the film's equilibria with its two neighbouring solids. In rev-vdW-DF2's tests of this slab with Cl, CO and an adatom, a finer k-mesh than the energies' moved an energy of adsorption by up to 0.03 eV (1.8%), a wider cell (where the site was the same) by 0.02 eV (1.3%), and more held layers by 0.03 eV (1.8%), where the percentages are of those energies' mean size.", "method": "Plane-wave PAW DFT in our DFT code. rev-vdW-DF2 made the structures and vibrations, from starts that learned potentials proposed, and r²SCAN+rVV10, optB88-vdW and RPBE are single points on those structures. optB88-vdW is close kin to rev-vdW-DF2, so their agreement shows little, and RPBE has no dispersion, so it binds large fragments too weakly. A star marks what is adsorbed. Each fragment is alone in its cell on a clean face, where a film that grows is crowded and rough. Energies are electronic, with no zero-point energy unless they say so. The slab is Co30Si60, with its lowest 54 atoms held, in a cell of 1.21 nm² by 25 Å, with a dipole correction. Its k-mesh is 2×2 shifted for structures and 3×3 shifted for energies, which are extrapolated from a Gaussian smearing of 0.2 eV. Each energy had a search for lower electronic states. rev-vdW-DF2's also tested for a magnet, and the other methods have spin only where it found one. Wavenumbers are with the slab held still, so by the reduced mass the stretch of a bond to one of its atoms is too low, by up to about half where that atom is much the lighter. Reactants and products are each at their lowest found, and apart, from runs that aren't among those timed here. Atoms count as bonded within 1.22 times the sum of their covalent radii plus 0.1 Å, and hollows of different stacking aren't told apart.", "search": "The learned potential PET-MAD began 18 scans and 40 guesses with the bonds half made, and refined the lowest, which it also tried at 24 other places. Another learned potential climbed from 32 copies of the lowest tops. DFT tried 4 of the lowest paths, and a lower one may exist. Moves between sites and conformers are taken to be faster than the step. One calculator jumped between all these structures, which is the likely cause of any warning on its trajectory's energy.", "known_errors": ["Against 15 barriers of small molecules on Ru, Rh, Ir and NiAl, derived from measurements (three are those of functionals that match molecular beams, one of them RPBE), the mean absolute error was 0.41 eV (46% of the mean size) in rev-vdW-DF2, 0.50 (55%) in r²SCAN+rVV10, 0.35 (39%) in optB88-vdW and 0.16 (18%) in RPBE. On average rev-vdW-DF2 put the 7 from the gas 0.56 eV (77%) too low, the 5 splittings on the surface 0.29 eV (31%) too low and the 3 recombinations 0.28 eV (22%) too high. In rev-vdW-DF2, 29 differences between them of over 0.2 eV (0.87 on average) were 58% off, and 86% had the right sign. So rev-vdW-DF2 missed our pass mark (0.2 eV and 25%, with differences under 50% off and 85% right in sign). RPBE met it. Trends between faces are barely tested. No measured case had a halogen, a precursor or a large ligand, or was on Mo or a silicide.", "A random 162 steps were searched again on PET-MAD alone, about three times as hard and from another seed. In rev-vdW-DF2 its top was over 0.1 eV lower (about 14% of a typical barrier) in 24, and that much higher in 11. Only 10 of the lower ones were converged saddles that lead to the products, and those were at most 0.5 eV lower.", "As a test of the program alone, VASP made r²SCAN+rVV10 single points on the same structures for 1099 steps of smaller fragments without spin. Its barriers differed from our DFT code's by a mean 0.004 eV (0.6% of their mean size), and by at most 0.03."], "outcome": "The top is a saddle that was converged on DFT's forces, with a negative curvature along its mode. DFT relaxations from its two sides gave the structures before and after it. Those could stop at 0.05 eV/Å, so either may be a shelf and no true minimum.", "top_above_the_reactants_eV": {"rev-vdW-DF2": 0.28, "r²SCAN+rVV10": 0.35, "optB88-vdW": 0.28, "RPBE": 0.4, "range": "0.12 eV, 37% of their mean size (0.07 eV without RPBE)"}, "reaction_energy_eV": {"rev-vdW-DF2": -0.01, "r²SCAN+rVV10": -0.05, "optB88-vdW": -0.01, "RPBE": 0.09, "range": "0.14 eV, of values near zero (0.04 eV without RPBE)", "signs": "differ, but only by RPBE's"}, "rates": {"about": "By transition-state theory, at kT/h over the highest in free energy of the top and the two sides, with no tunnelling, diffusion or count of equivalent paths. Where two fragments meet, a constant is per site, and is to be multiplied by both coverages. The adsorbate's atoms vibrate harmonically on a rigid slab, with imaginary modes and those under 50 cm⁻¹ raised to that, which understates the entropy of what is loosely bound.", "°C": [200, 300, 400], "forward": {"rev-vdW-DF2_zero_point_change_to_the_top_eV": -0.01, "rev-vdW-DF2_prefactor_over_the_top_at_300_°C_per_s": "5.6e+12", "log10_rate_constant_per_s": {"rev-vdW-DF2": [9.8, 10.4, 10.7], "r²SCAN+rVV10": [9.1, 9.8, 10.3], "optB88-vdW": [9.8, 10.4, 10.8], "RPBE": [8.6, 9.3, 9.9], "range": [1.2, 1.1, 0.9], "range_without_RPBE": [0.7, 0.6, 0.5]}}, "backward": {"rev-vdW-DF2_zero_point_change_to_the_top_eV": 0.0, "rev-vdW-DF2_prefactor_over_the_top_at_300_°C_per_s": "3.4e+12", "log10_rate_constant_per_s": {"rev-vdW-DF2": [9.4, 10.0, 10.4], "r²SCAN+rVV10": [8.3, 9.1, 9.6], "optB88-vdW": [9.5, 10.1, 10.4], "RPBE": [9.3, 9.9, 10.3], "range": [1.2, 1.0, 0.8], "range_without_RPBE": [1.2, 1.0, 0.8]}}}, "in_rev-vdW-DF2": {"apart": {"SiHCl2*": "Si to 1 Co and 1 Si; H to 1 Co", "Cl*": "Cl to 1 Co and 1 Si", "SiHCl*": "Si to 1 Co and 2 Si"}, "along_the_path": {"before": {"eV_against_the_top_on_the_structures_mesh": -0.14, "parting_Si2–Cl4_Å": 2.27, "bonded": "Si to 1 Co; Cl to 1 Co"}, "top": {"eV_against_the_top_on_the_structures_mesh": 0.0, "parting_Si2–Cl4_Å": 2.73, "bonded": "Si to 1 Co and 1 Si; Cl to 1 Co and 1 Si"}, "after": {"eV_against_the_top_on_the_structures_mesh": -0.26, "parting_Si2–Cl4_Å": 3.53, "bonded": "Si to 1 Co and 1 Si; Cl to 1 Co and 1 Si"}}, "at_the_top": {"bonds_to_the_slab_Å": {"Si2–Co(s)": [2.15], "Si2–Si(s)": [2.83], "Cl4–Si(s)": [2.35], "Cl4–Co(s)": [2.44]}, "own_bonds_Å": {"Cl1–Si2": 2.07, "Si2–H3": 1.5}, "bader_charge_e": -0.27, "bader_charges_e": {"Cl1": -0.73, "Si2": 1.69, "H3": -0.63, "Cl4": -0.6}, "work_function_eV": {"clean": 5.09, "with_it": 5.13}, "d_band_centre_of_the_bonded_atoms_when_clean_eV": -1.17, "largest_move_of_a_slab_atom_Å": 0.19, "wavenumbers_cm-1": "12i 47 57 99 117 159 214 312 524 569 789 2123", "structure_Å": "Cl1 0.00 0.00 3.68; Si2 -1.25 -0.49 2.10; H3 -2.44 -1.07 2.79; Cl4 -2.75 1.79 1.94; Co(s) -0.60 -0.54 0.05; Si(s) -2.34 0.82 -0.16; Co(s) -1.87 3.06 0.06"}}, "run_times": ["a search for a fragment's poses with the learned potential PET-MAD (94 atoms): 740 s on 16 vCPUs (Intel Xeon).", "a search for a step's saddles with the learned potential PET-MAD (94 atoms): 1,529 s on 16 vCPUs (Intel Xeon).", "rev-vdW-DF2 search for a saddle and its ends in our DFT code, with the learned potential PET-MAD choosing the steps, 2 runs (94 atoms): 303 to 630 s each on 16 vCPUs (AMD EPYC).", "rev-vdW-DF2 relaxation of a slab in our DFT code (90 atoms): 25 s on 16 vCPUs (AMD EPYC).", "rev-vdW-DF2 single point on a slab in our DFT code, with a search for lower electronic states, 3 runs (90 to 94 atoms): 59 to 470 s each on 16 vCPUs (AMD EPYC, Intel Xeon).", "r²SCAN+rVV10 single point on a slab in our DFT code, with a search for lower electronic states, 2 runs (90 to 94 atoms): 132 to 376 s each on 16 vCPUs (AMD EPYC, Intel Xeon).", "optB88-vdW single point on a slab in our DFT code, with a search for lower electronic states, 2 runs (90 to 94 atoms): 99 to 154 s each on 16 vCPUs (Intel Xeon).", "RPBE single point on a slab in our DFT code, with a search for lower electronic states, 2 runs (90 to 94 atoms): 38 to 51 s each on 16 vCPUs (AMD EPYC).", "searches for saddles and their ends with a learned potential, and not DFT (94 atoms): 18 s on one shared H100.", "rev-vdW-DF2 force constants of an adsorbate by finite differences in our DFT code (94 atoms): 312 s on 16 vCPUs (AMD EPYC)."]}